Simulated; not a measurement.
{"material": "amorphous SiO₂/largely crystalline HfO₂ with an oxide layer of 75% Pa and 25% B", "family": "dipole layers between amorphous silica and largely crystalline hafnia", "design": {"dopant": "B", "codopant": "Pa", "share": 75}, "added_cations_1e14_per_cm2": {"B": 1.81, "Pa": 5.44}, "method": "Learned potentials made this structure. NEP89 quenched the two films, and PET-MAD relaxed them, and then, with every mass set to 25 u, melted the middle of the stack at 5000 K, held it at 3200 K for 4.5 ps, cooled it to 1400 K in 9 ps and then to 100 K, and relaxed it. r²SCAN at 500 eV (PAW, Γ point, dipole correction) then relaxed it for up to 12 steps, towards 0.12 eV/Å. Atoms tagged 0 stayed where the potentials put them, and those tagged 2 moved as one body. The undoped stacks' and crystalline oxides' values were calculated beforehand in the DFT code, with the same PAW files. A threshold shift is the vacuum step of a blank, which is the same stack with a layer of HfO₂, less this stack's.", "check_against_measurements": "This method missed its check: for six elements, differences between mean shifts were 0.32 V off, where 0.25 was allowed and predicting no change gives 0.44. That supports a large change's direction, and not its size. The other quantities are unchecked. No measured shift was compared for B. No measured shift was compared for Pa.", "limits": "There is no silicon channel, gate metal or fixed charge, and the layer was put at the interface by hand. The potentials have no explicit long-range electrostatics. PET-MAD's energies favour large dipoles more than r²SCAN's do, so it probably exaggerates differences between layers. The slab's free faces can set its gap. The melt's height is fixed by an assumed volume for each oxide, which the added thickness mostly repeats.", "note": "This is one small glass. Its step scatters from glass to glass by 0.6 to 1.2 V, depending on the layer, so only the mean of many is a prediction. A state's shares are as the DFT code divides it among the atoms, and another division would give other shares.", "zero_of_the_shifts": "The blank only adds HfO₂ to HfO₂, which should shift nothing, yet its vacuum step lies 0.26 ± 0.05 V from that of the stack with no layer, for an unknown cause. So the zero of these shifts is unsure by about that much, and those from the blank were mostly more negative than the measured ones. This layer's mean shift is negative from the blank and positive from the stack with no layer, so the calculation doesn't show which way it moves a threshold.", "threshold_shift_of_all_cells_V": {"mean": -0.244, "standard_error": 0.064, "cells": 126, "mean_from_the_stack_with_no_layer": 0.022}, "r2SCAN": {"vacuum_step_hafnia_less_silica_eV": -0.239, "slab_gap_eV": 2.455, "highest_filled_state_shares": {"O": 0.95, "Si": 0.0, "Hf": 0.04, "Pa": 0.0, "B": 0.0}, "lowest_empty_state_shares": {"O": 0.08, "Si": 0.0, "Hf": 0.0, "Pa": 0.92, "B": 0.0}, "threshold_shift_V": -1.688, "largest_force_left_eV_per_angstrom": 0.097, "dopants": {"B": {"effective_coordination_number": 2.94, "oxygen_bond_angstrom": 1.364, "share_of_its_oxygens_on_Si": 0.17, "share_of_its_oxygens_on_Hf": 0.67}, "Pa": {"effective_coordination_number": 5.36, "oxygen_bond_angstrom": 2.163, "share_of_its_oxygens_on_Si": 0.12, "share_of_its_oxygens_on_Hf": 0.72}}, "Si_O_Si_bridges": 43, "oxygens_on_one_Si": 10, "O_O_bonds": 0}, "structure_from_the_learned_potentials": {"cell_angstrom": [10.5, 10.5, 29.0], "elements": "O O O O Si O O Si Si Si O O Si O O O O Si Si O O O O O Si Si O Si O O O O O Si Si Si O Si Si Si Si O O O O O O Si O O O O O O O O O O Si Si Si O O Si O O Si O O O Si O O O O O Hf O O Hf O O O O Hf O O O O O O O Hf O Hf O Hf O O Hf O O Hf Hf Hf Hf O Hf Hf O O Hf O O Hf O O O O O O Hf Hf O Hf O O O O O Hf Hf Hf O O Hf O Hf O O Hf O O O O O O O O O O O O O O O Pa Pa Pa Pa O Pa O O Pa B O O O B", "tags": "10110100000110001001000101100101011111111000110110010101111011101001000121111222212212211111221112221112111221121212212121112112121222221221122211111111111111111111111111", "positions_angstrom": [[2.605, 6.914, 9.982], [8.428, 9.501, 7.159], [1.198, 2.548, 9.386], [1.806, 5.847, 12.808], [6.46, 1.243, 5.682], [9.695, 3.54, 17.064], [7.334, 5.438, 5.399], [0.918, 10.482, 6.196], [5.293, 10.36, 7.927], [8.407, 6.592, 5.858], [3.147, 2.494, 5.765], [9.732, 5.744, 12.607], [5.926, 9.012, 10.289], [2.041, 4.934, 5.736], [6.105, 4.55, 7.649], [6.341, 0.931, 7.275], [5.234, 10.28, 9.526], [0.314, 2.493, 8.009], [7.405, 8.448, 7.854], [1.825, 9.908, 9.824], [0.814, 1.424, 6.919], [8.409, 8.034, 5.027], [5.873, 8.886, 7.466], [4.611, 5.206, 9.844], [0.693, 5.272, 6.603], [4.682, 9.718, 12.899], [6.238, 2.42, 12.137], [3.574, 0.929, 5.81], [9.287, 2.164, 8.402], [5.384, 2.827, 9.522], [3.861, 0.274, 7.286], [3.337, 9.649, 12.0], [2.281, 0.068, 5.298], [0.532, 9.434, 8.981], [3.333, 5.507, 13.255], [0.598, 5.18, 11.969], [4.778, 6.49, 18.894], [1.135, 6.613, 9.386], [9.016, 1.257, 9.722], [3.935, 5.056, 16.181], [1.905, 10.123, 11.448], [7.872, 6.982, 7.35], [10.147, 10.115, 5.248], [5.003, 0.852, 5.012], [5.946, 9.364, 11.868], [0.168, 7.928, 9.472], [0.218, 3.897, 7.268], [6.624, 2.709, 10.602], [1.821, 1.232, 11.634], [9.927, 5.966, 5.832], [1.153, 6.205, 7.831], [5.037, 7.712, 10.066], [7.592, 0.254, 5.022], [7.983, 5.899, 18.453], [3.555, 4.084, 7.776], [7.46, 1.385, 10.062], [4.218, 6.364, 12.159], [7.457, 4.117, 10.715], [0.84, 2.33, 10.988], [6.264, 4.364, 6.017], [4.077, 6.542, 10.541], [9.717, 10.301, 9.432], [0.492, 5.531, 10.377], [4.898, 4.13, 8.69], [9.799, 1.849, 11.006], [6.743, 2.852, 5.568], [3.355, 4.049, 6.15], [0.9, 3.599, 11.962], [0.94, 9.397, 7.4], [4.732, 4.597, 5.462], [8.635, 9.6, 5.549], [7.366, 8.662, 9.519], [4.555, 9.572, 22.172], [3.002, 8.012, 20.292], [6.155, 2.57, 15.048], [0.708, 3.798, 19.406], [5.434, 9.292, 15.93], [7.324, 0.826, 23.932], [2.026, 9.57, 21.966], [0.784, 2.573, 23.554], [7.323, 7.828, 23.944], [5.815, 4.542, 20.305], [7.323, 4.321, 23.938], [4.88, 4.326, 23.981], [2.148, 0.972, 16.428], [4.88, 7.82, 23.983], [4.559, 2.575, 22.167], [8.425, 7.712, 20.288], [7.264, 2.793, 18.149], [8.449, 3.852, 20.285], [8.589, 0.923, 20.409], [4.198, 0.498, 16.392], [6.028, 2.573, 23.561], [9.802, 9.572, 22.175], [2.844, 6.138, 19.644], [5.994, 8.24, 19.546], [6.372, 2.76, 19.985], [4.882, 0.825, 23.983], [7.275, 6.081, 21.983], [6.027, 9.572, 23.564], [3.766, 3.964, 13.085], [10.293, 6.148, 16.852], [4.102, 2.403, 14.254], [0.778, 6.073, 23.557], [2.455, 2.496, 19.64], [1.668, 9.742, 19.877], [0.798, 1.152, 19.886], [3.44, 7.823, 22.452], [6.023, 6.074, 23.564], [6.427, 10.255, 17.632], [8.414, 10.495, 12.65], [8.688, 7.824, 22.465], [3.32, 0.715, 20.369], [7.273, 9.574, 21.979], [6.766, 6.23, 19.898], [4.557, 6.075, 22.164], [10.136, 4.327, 23.985], [1.799, 2.573, 17.584], [2.077, 7.826, 23.93], [4.457, 2.374, 18.827], [9.804, 6.076, 22.171], [9.647, 7.134, 18.492], [4.576, 0.395, 18.516], [7.323, 5.496, 14.995], [3.443, 4.324, 22.449], [6.354, 7.507, 15.948], [2.549, 10.397, 18.189], [2.03, 2.575, 21.966], [4.448, 8.628, 17.745], [2.077, 4.32, 23.923], [0.905, 4.725, 17.544], [3.445, 0.823, 22.449], [8.691, 4.325, 22.464], [10.137, 0.824, 23.984], [9.806, 2.577, 22.171], [0.782, 9.57, 23.556], [0.142, 8.795, 19.198], [8.694, 0.824, 22.461], [2.077, 0.821, 23.92], [9.05, 0.693, 17.913], [7.191, 1.318, 13.632], [2.027, 6.079, 21.97], [10.134, 7.821, 23.988], [7.279, 2.579, 21.977], [8.549, 8.573, 17.558], [3.162, 4.298, 20.338], [2.414, 1.538, 14.56], [3.555, 5.924, 14.819], [3.749, 3.506, 15.876], [5.058, 0.705, 13.462], [0.551, 10.338, 16.055], [0.658, 9.323, 12.115], [0.982, 6.203, 19.038], [8.619, 1.603, 15.244], [4.553, 8.801, 14.196], [5.531, 5.319, 16.473], [7.629, 5.07, 12.695], [9.028, 10.05, 16.032], [7.768, 3.393, 16.147], [7.662, 9.779, 19.353], [6.997, 10.17, 14.983], [9.156, 8.59, 12.451], [7.523, 7.081, 12.269], [8.243, 3.375, 13.577], [9.604, 2.424, 19.186], [6.412, 6.194, 15.8], [2.876, 5.413, 17.397], [9.36, 8.492, 14.401], [6.045, 0.642, 19.983], [4.996, 7.829, 18.668]]}, "structure_after_r2SCAN": {"cell_angstrom": [10.5, 10.5, 29.0], "elements": "O O O O Si O O Si Si Si O O Si O O O O Si Si O O O O O Si Si O Si O O O O O Si Si Si O Si Si Si Si O O O O O O Si O O O O O O O O O O Si Si Si O O Si O O Si O O O Si O O O O O Hf O O Hf O O O O Hf O O O O O O O Hf O Hf O Hf O O Hf O O Hf Hf Hf Hf O Hf Hf O O Hf O O Hf O O O O O O Hf Hf O Hf O O O O O Hf Hf Hf O O Hf O Hf O O Hf O O O O O O O O O O O O O O O Pa Pa Pa Pa O Pa O O Pa B O O O B", "tags": "10110100000110001001000101100101011111111000110110010101111011101001000121111222212212211111221112221112111221121212212121112112121222221221122211111111111111111111111111", "positions_angstrom": [[2.601, 6.958, 9.934], [8.428, 9.501, 7.159], [1.214, 2.528, 9.371], [1.868, 5.819, 12.737], [6.46, 1.243, 5.682], [9.731, 3.059, 16.928], [7.334, 5.438, 5.399], [0.918, 10.482, 6.196], [5.293, 10.36, 7.927], [8.407, 6.592, 5.858], [3.147, 2.494, 5.765], [9.797, 5.649, 12.539], [5.925, 8.934, 10.208], [2.041, 4.934, 5.736], [6.105, 4.55, 7.649], [6.341, 0.931, 7.275], [5.263, 10.264, 9.528], [0.314, 2.493, 8.009], [7.405, 8.448, 7.854], [1.824, 9.883, 9.76], [0.814, 1.424, 6.919], [8.409, 8.034, 5.027], [5.873, 8.886, 7.466], [4.577, 5.17, 9.856], [0.693, 5.272, 6.603], [4.688, 9.554, 12.774], [6.207, 2.427, 12.108], [3.574, 0.929, 5.81], [9.287, 2.164, 8.402], [5.35, 2.788, 9.484], [3.861, 0.274, 7.286], [3.373, 9.568, 11.839], [2.281, 0.068, 5.298], [0.513, 9.415, 8.966], [3.418, 5.504, 13.116], [0.68, 5.12, 11.919], [4.77, 6.068, 18.671], [1.139, 6.61, 9.372], [9.01, 1.24, 9.71], [3.961, 4.828, 15.972], [1.918, 10.053, 11.384], [7.872, 6.982, 7.35], [10.147, 10.115, 5.248], [5.003, 0.852, 5.012], [5.957, 9.119, 11.795], [0.131, 7.903, 9.468], [0.218, 3.897, 7.268], [6.59, 2.643, 10.549], [1.811, 1.156, 11.595], [9.927, 5.966, 5.832], [1.153, 6.205, 7.831], [5.044, 7.663, 9.838], [7.592, 0.254, 5.022], [7.924, 5.429, 18.001], [3.555, 4.084, 7.776], [7.449, 1.323, 10.05], [4.232, 6.474, 12.07], [7.481, 4.011, 10.597], [0.86, 2.279, 10.963], [6.264, 4.364, 6.017], [4.078, 6.564, 10.458], [9.703, 10.279, 9.422], [0.547, 5.476, 10.33], [4.898, 4.13, 8.69], [9.803, 1.845, 10.982], [6.743, 2.852, 5.568], [3.355, 4.049, 6.15], [0.969, 3.543, 11.939], [0.94, 9.397, 7.4], [4.732, 4.597, 5.462], [8.635, 9.6, 5.549], [7.403, 8.63, 9.508], [4.548, 9.134, 21.848], [2.967, 7.593, 19.945], [6.184, 2.388, 14.862], [0.777, 3.32, 19.121], [5.497, 8.97, 15.706], [7.317, 0.387, 23.607], [2.019, 9.132, 21.641], [0.777, 2.134, 23.23], [7.317, 7.39, 23.619], [5.828, 4.069, 19.971], [7.317, 3.883, 23.613], [4.874, 3.888, 23.656], [2.292, 0.634, 16.079], [4.874, 7.382, 23.658], [4.553, 2.136, 21.842], [8.448, 7.226, 19.906], [7.31, 2.347, 17.874], [8.478, 3.484, 19.986], [8.512, 0.552, 20.103], [4.305, 0.114, 16.208], [6.022, 2.134, 23.236], [9.796, 9.133, 21.85], [2.792, 5.706, 19.356], [6.044, 7.791, 19.272], [6.377, 2.276, 19.7], [4.875, 0.386, 23.658], [7.268, 5.643, 21.658], [6.021, 9.134, 23.239], [3.866, 3.986, 12.816], [10.291, 5.632, 16.478], [4.257, 2.335, 13.881], [0.772, 5.634, 23.232], [2.51, 2.067, 19.34], [1.66, 9.292, 19.538], [0.809, 0.72, 19.59], [3.434, 7.384, 22.127], [6.017, 5.635, 23.239], [6.499, 9.783, 17.412], [8.444, 10.307, 12.414], [8.681, 7.386, 22.141], [3.325, 0.245, 20.053], [7.267, 9.136, 21.654], [6.78, 5.735, 19.558], [4.551, 5.636, 21.839], [10.129, 3.888, 23.66], [1.913, 2.212, 17.249], [2.07, 7.387, 23.605], [4.497, 1.921, 18.572], [9.797, 5.638, 21.846], [9.637, 6.666, 18.104], [4.588, -0.08, 18.287], [7.353, 5.19, 14.837], [3.437, 3.885, 22.124], [6.355, 7.178, 15.68], [2.529, 10.015, 17.862], [2.024, 2.137, 21.641], [4.468, 8.211, 17.506], [2.07, 3.881, 23.598], [0.936, 4.256, 17.245], [3.439, 0.384, 22.124], [8.685, 3.886, 22.139], [10.13, 0.386, 23.659], [9.8, 2.138, 21.846], [0.776, 9.132, 23.231], [0.149, 8.327, 18.847], [8.687, 0.386, 22.136], [2.07, 0.382, 23.595], [9.094, 0.194, 17.714], [7.25, 1.087, 13.51], [2.021, 5.641, 21.646], [10.128, 7.382, 23.663], [7.272, 2.14, 21.652], [8.618, 8.164, 17.187], [3.186, 3.87, 20.015], [2.689, 1.268, 14.247], [3.663, 5.829, 14.694], [3.732, 3.325, 15.516], [5.176, 0.522, 13.257], [0.605, 10.156, 15.656], [0.687, 9.202, 12.009], [0.907, 5.717, 18.734], [8.574, 1.341, 15.118], [4.472, 8.622, 14.034], [5.561, 5.0, 16.302], [7.746, 4.862, 12.59], [9.098, 9.755, 15.81], [7.803, 3.184, 16.018], [7.705, 9.303, 19.104], [7.052, 9.871, 14.737], [9.173, 8.408, 12.175], [7.596, 6.864, 12.113], [8.359, 3.182, 13.467], [9.662, 1.994, 18.992], [6.427, 5.872, 15.624], [2.878, 5.091, 17.176], [9.384, 8.281, 14.113], [6.058, 0.153, 19.717], [5.007, 7.399, 18.43]]}, "run_times": ["melt and quench of 2 cells with the learned potential PET-MAD, 64 runs (170 atoms): 2,174 to 5,826 s each on 4 vCPUs (AMD EPYC, Intel Xeon).", "r²SCAN relaxation, 128 runs (170 atoms): 224 to 2,794 s each on 16 vCPUs (AMD EPYC, Intel Xeon).", "HSE06 single point, 4 runs (170 atoms): 547 to 1,471 s each on 16 vCPUs (AMD EPYC, Intel Xeon)."]}